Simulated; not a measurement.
{"formula": "Mg2Cu", "space_group": "Fddd", "property": "relaxed structure and ground state", "method": {"name": "rev-vdW-DF2", "program": "VASP 6.6.1", "in_general": "The crystal is relaxed with density functional theory in VASP, a plane-wave PAW code, using rev-vdW-DF2, a nonlocal van der Waals functional, with spin. DFT starts from a learned potential's guess (PET-MAD or PET-OMat) where that lies near the starting structure, and from the starting structure too where the guess goes far. A few collinear magnetic orders are tried wherever a moment survives, and the relaxation keeps the starting symmetry unless such an order lowers it. All this is at 0 K, for perfectly ordered crystals, without zero-point energy, spin–orbit coupling or a Hubbard U. VASP gives the energies, forces and stresses, and our own optimiser moves the atoms and the cell, with the stress corrected for the finite cutoff."}, "values": {"volume_Å3_per_atom": 17.95, "density_g_per_cm3": 3.46, "formation_energy_eV_per_atom": -0.115, "band_gap_eV": 0.0, "magnetic_order": "none"}, "structure": {"origin_choice": 2, "cell": {"a": 5.25, "b": 8.995, "c": 18.245}, "sites": [["Mg", "16f", 0.125, 0.2911, 0.125], ["Mg", "16g", 0.125, 0.125, 0.5414], ["Cu", "16g", 0.125, 0.125, 0.2517]], "relaxed_in": "rev-vdW-DF2", "starting_structure": "a measured one from the Crystallography Open Database", "before_relaxation": {"space_group": "Fddd", "origin_choice": 2, "cell": {"a": 5.284, "b": 9.07, "c": 18.25}, "sites": [["Mg", "16f", 0.125, 0.286, 0.125], ["Mg", "16g", 0.125, 0.125, 0.536], ["Cu", "16g", 0.125, 0.125, 0.253]]}}, "measured": ["Measured at an unlisted temperature: a = 5.284 Å, b = 9.070 Å and c = 18.250 Å (Zeitschrift für Metallkunde 42, 321, 1951; COD 1525235). The relaxed volume is 1.5% smaller. In the measured cell, the relaxed fractional coordinates put every atom within 0.10 Å of its measured place."], "notes_on_the_results": {"notes": ["Relaxed Mg₂Cu: space group Fddd, 12 atoms in the primitive cell, 17.95 Å³ per atom, 3.46 g/cm³", "Neighbours: Mg1 has 4 Cu (2 at 2.71 and 2 at 2.75 Å) and 11 Mg at 2.99 to 3.39 Å. Mg2 has 4 Cu (2 at 2.70 and 2 at 2.74 Å) and 11 Mg at 3.01 to 3.39 Å. Cu has 2 Cu at 2.60 Å and 8 Mg at 2.70 to 2.75 Å.", "Formation energy: −0.115 eV per atom, from hcp Mg (space group P6_3/mmc) and fcc Cu (space group Fm-3m).", "Magnetism: no moments. No lower state came from starting with parallel spins.", "Band gap (rev-vdW-DF2): none, so it is a metal. The density of states at the Fermi level, averaged over about 0.1 eV, is 0.31 per eV per atom."]}, "run_times": {"this_calculation": ["VASP, rev-vdW-DF2 single point, 4 runs (12 atoms): from 72 s (20 k-points, spin-polarised, light settings) to 2.2 min (135 k-points, spin-polarised, light settings) on 16 vCPUs (AMD EPYC), summing to 6.8 min.", "The learned potential PET-OMat, finite-difference Hessian to precondition DFT's relaxation, 2 runs (12 atoms): 9 to 10 s each on 4 vCPUs (AMD EPYC).", "VASP, rev-vdW-DF2 relaxation, 2 runs (12 atoms): 4.3 min (96 k-points, 3 steps) and 16 min (256 k-points, 6 steps) on 16 vCPUs (AMD EPYC).", "VASP, rev-vdW-DF2 single point with band energies (12 atoms, 256 k-points, bands at 96 k-points): 4.7 min on 16 vCPUs (AMD EPYC).", "Together these used 8.4 vCPU-hours."]}}